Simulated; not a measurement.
{"formula": "CuCrO4", "space_group": "C2/c", "property": "band gap", "method": {"name": "HSE06, without phonons or spin–orbit coupling", "program": "dft", "known_error": "In our tests on nine magnetic oxides of copper, HSE06's gap was always wider than the measured one, by 1.4 eV on average."}, "notes": ["Whether the gap is direct is judged in the zone of the magnetic cell, which is twice as large as the crystal's primitive cell and folds its bands.", "Excitations within a partly filled d shell can absorb light far below this gap.", "The remaining notes are on the crystal's structure and ground state.", "r²SCAN can choose the wrong magnetic order, or give one to a crystal that really has none."], "caution": "The crystal's structure or ground state is in some doubt; see the notes after the results.", "structure": {"cell": {"a": 8.544, "b": 4.722, "c": 8.626, "beta": 90.81}, "sites": [["Cu", "4c", 0.25, 0.25, 0], ["Cr", "4e", 0, 0.0272, 0.25], ["O", "8f", 0.0586, 0.2286, 0.1063], ["O", "8f", 0.1454, 0.174, 0.8109]], "relaxed_in": "r²SCAN", "starting_structure": "a calculated one from the Open Quantum Materials Database"}, "values": {"band_gap_eV": 2.82, "gap_type": "indirect", "least_direct_gap_eV": 2.86, "sizes_of_the_largest_moments_within_atomic_spheres_μB": {"Cu": 0.72}}, "ground_state": {"method": "r²SCAN", "program": "dft", "energy_above_hull_meV_per_atom": 51, "band_gap_eV": 0.98, "magnetic_order": "antiferromagnetic"}, "notes_on_the_results": {"notes": ["The remaining notes are on the crystal's structure and ground state.", "The crystal's relaxation moved far from the starting structure.", "The crystal lies 51 meV per atom above another structure of this formula, one from our own calculations in space group C2/c too but with its atoms arranged differently.", "Another structure of this formula, one from the Materials Project in space group Cmcm, lies 39 meV per atom below the crystal."]}, "run_times": {"this_property": ["HSE06 single point with band energies (24 atoms, 45 k-points, bands at 8 k-points, spin-polarised): 1.9 min on 16 vCPUs (AMD EPYC)."]}}